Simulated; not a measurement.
{"material": "an amorphous solid of 55.4% SiO₂, 44.6% CaO by moles", "nominal_atomic_percent": {"Ca": 17.46, "O": 60.85, "Si": 21.69}, "how_its_cells_were_made": "The learned potential PET-MAD-S 1.6 cooled 6 melts of about 101 atoms (starting temperature 3500 to 4000 K) at 78 to 87 K/ps, with its pressure corrected to DFT's, to 45% of their starting temperature, and then to 300 K in a few ps. VASP, in r²SCAN+rVV10 without spin, then relaxed each glass's atoms and volume at 0 K. Springs kept the hot anions from pairing. So fast a quench leaves more disorder than a real glass has, and the composition may really crystallise or unmix.", "cell": "Number 3 of 6. One cell's values scatter about the glass's.", "atoms_in_the_cell": {"Ca": 18, "O": 62, "Si": 22}, "structure": {"method": "A learned potential's quench, last relaxed in r²SCAN+rVV10 by our DFT code.", "cubic_cell_side_angstrom": 11.325, "positions_angstrom": {"Ca": [[8.21, 11.23, 2.05], [3.36, 8.26, 8.72], [1.0, 11.26, 1.24], [5.04, 5.07, 8.41], [10.67, 3.03, 10.85], [4.91, 6.11, 0.28], [7.92, 2.92, 4.33], [1.58, 1.54, 5.58], [8.95, 4.93, 7.76], [6.8, 9.22, 10.84], [10.86, 7.43, 10.19], [6.75, 1.68, 10.57], [7.14, 7.37, 2.64], [3.74, 1.1, 7.95], [1.29, 6.44, 1.8], [1.47, 3.24, 2.79], [9.39, 1.22, 7.45], [8.46, 9.39, 4.92]], "O": [[4.61, 4.71, 4.7], [3.49, 1.34, 10.41], [4.38, 2.59, 1.26], [1.08, 7.97, 8.4], [9.83, 10.69, 9.12], [1.74, 2.14, 0.86], [5.63, 2.59, 3.68], [3.08, 3.94, 10.78], [8.77, 10.41, 6.8], [6.9, 1.76, 1.59], [5.8, 2.02, 8.53], [8.72, 4.67, 0.42], [10.7, 1.28, 5.67], [3.64, 10.48, 9.11], [8.87, 8.95, 2.26], [4.81, 0.37, 2.6], [8.65, 7.17, 4.57], [2.99, 8.65, 6.23], [8.81, 5.13, 2.99], [7.55, 1.94, 6.35], [8.94, 6.15, 9.69], [2.89, 7.77, 1.36], [8.93, 4.6, 5.52], [2.82, 5.16, 2.76], [10.48, 10.43, 4.14], [10.96, 6.29, 6.92], [6.81, 4.21, 7.42], [10.18, 6.72, 1.4], [8.91, 1.74, 9.77], [1.83, 4.62, 8.55], [1.7, 2.12, 7.76], [8.23, 10.98, 11.21], [4.67, 8.36, 10.85], [10.74, 3.44, 8.47], [11.1, 9.01, 0.63], [9.9, 8.32, 8.02], [0.55, 1.17, 3.31], [5.54, 11.15, 10.96], [0.03, 8.24, 3.14], [6.83, 10.13, 3.55], [0.05, 8.63, 5.83], [7.31, 7.0, 0.41], [4.93, 2.65, 6.25], [3.97, 7.1, 4.34], [3.03, 2.6, 4.32], [3.13, 10.33, 0.44], [0.76, 4.0, 6.22], [7.57, 9.12, 8.86], [5.39, 5.96, 2.46], [11.02, 5.68, 4.38], [1.94, 6.3, 5.66], [6.47, 5.03, 10.26], [10.68, 0.75, 0.03], [9.17, 1.28, 3.49], [11.01, 4.23, 1.66], [1.01, 5.73, 10.85], [3.49, 6.19, 9.78], [1.77, 9.9, 4.26], [2.98, 11.29, 6.18], [5.09, 9.16, 1.94], [4.23, 6.64, 7.1], [4.38, 9.88, 4.42]], "Si": [[8.89, 9.63, 8.2], [0.29, 9.27, 4.37], [3.14, 2.49, 0.19], [3.06, 9.98, 5.31], [7.82, 5.77, 10.78], [5.45, 1.82, 2.23], [4.01, 11.08, 10.54], [9.71, 5.14, 1.62], [3.88, 8.87, 0.83], [3.37, 7.09, 5.85], [10.54, 0.81, 4.15], [0.89, 3.49, 7.82], [6.38, 2.68, 7.17], [9.33, 5.73, 4.48], [5.29, 10.25, 3.16], [9.44, 0.32, 10.41], [2.26, 5.19, 10.01], [10.28, 8.35, 1.83], [0.55, 5.54, 5.77], [11.28, 7.89, 7.29], [4.17, 5.72, 3.46], [4.47, 3.11, 4.75]]}}, "density": {"method": "The volume that VASP's r²SCAN+rVV10 gave after the learned potential's quench.", "known_error": "It was 4% from the measured density (root mean square) in 45 oxide glasses and dense films.", "g_per_cm3": 2.67}, "thermal_conductivity": {"method": "Calculated by the harmonic theory of Allen and Feldman, in r²SCAN+rVV10 without spin, by our plane-wave PAW DFT code. That relaxed the cell's atoms again at its volume, to 0.003 eV/Å, and found its force constants by perturbation theory, at 500 eV and Γ. They were interpolated to 4×4×4 wavevectors, with the long-ranged forces of the Born charges. A mode's diffusivity sums its couplings to the others by the heat flux, and we gave that sum's delta function a Gaussian's standard deviation of 1.2 meV, which is four spacings of the lower half of the modes. The modes have Bose–Einstein statistics, and the structure is frozen at every temperature. Anharmonicity, the long free paths of sound waves, any electrons' heat and a film's interfaces are left out.", "known_error": "It usually reads low, and it failed its check on films. For about 55 bulk oxide glasses at room temperature, it gave a median 0.8 of the measured value, and 0.65 to 1.1 for eight in ten. About a quarter of those were measured as diffusivities, which we multiplied by our own heat capacities. For 19 oxide and nitride films the median was 0.8 too, but that range was 0.5 to 1.6, and it predicted the changes between one laboratory's films no better than assuming none. In–Zn and In–Ga–Zn oxides read 0.45 to 0.75, and no oxide of Hf or Zr could be checked. Other temperatures are nearly unchecked, and the cold values can be much lower still, as Si₃N₄'s was at 100 K.", "at_300_k_w_per_m_k": 0.805, "along_x_y_and_z_at_300_k_w_per_m_k": [0.763, 0.779, 0.873], "by_temperature_w_per_m_k": {"100 K": 0.469, "150 K": 0.613, "200 K": 0.702, "250 K": 0.762, "300 K": 0.805, "400 K": 0.862, "500 K": 0.897, "600 K": 0.92}}, "dielectric_response": {"method": "Perturbation theory in r²SCAN+rVV10 by our DFT code, on a shifted 2×2×2 mesh, with the ions' part from the harmonic modes at Γ. One soft mode can dominate that part in a cell.", "known_error": "These weren't themselves checked against measurements. In 356 oxide cells both constants were a median 2% above those of a method in VASP, whose static constant erred by about 25% against measured oxides. That one was 1.6 to 1.8 times too high for five of nine films with much La or Zr, and only 0.4 to 0.6 of the four highest measured constants, those of Nb₂O₅, SrTa₂O₆, LaLuO₃ and a bismuth borate.", "electronic_dielectric_constant": 2.57, "static_dielectric_constant": 8.01, "mean_born_charges_e": {"Ca": 2.34, "O": -1.77, "Si": 3.06}}, "run_times": ["r²SCAN+rVV10 relaxation, perturbation theory with a field and Allen–Feldman sums in our DFT code (102 atoms): 483 s on 16 vCPUs (AMD EPYC)."]}